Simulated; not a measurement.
{"formula": "Ba3Gd2P4S16", "space_group": "Pbcn", "property": "a calculation that gave no result", "of": "relaxed structure and ground state", "method": {"name": "LAK", "program": "VASP 6.6.1", "in_general": "The crystal is relaxed with density functional theory in VASP, a plane-wave PAW code, using LAK, a meta-GGA functional, with spin. DFT starts from a learned potential's guess (PET-MAD or PET-OMat) where that lies near the starting structure, and from the starting structure too where the guess goes far. A few collinear magnetic orders are tried wherever a moment survives, and the relaxation keeps the starting symmetry unless such an order lowers it. All this is at 0 K, for perfectly ordered crystals, without zero-point energy, spin–orbit coupling, a Hubbard U or long-range dispersion forces. VASP gives the energies, forces and stresses, and our own optimiser moves the atoms and the cell, with the stress corrected for the finite cutoff."}, "notes": ["Its times may leave out other runs that it had begun."], "structure": {"relaxed_in": null, "starting_structure": "a measured one from the Crystallography Open Database", "before_relaxation": {"space_group": "Pbcn", "cell": {"a": 19.127, "b": 10.28, "c": 12.648}, "sites": [["Ba", "4c", 0, 0.1196, 0.25], ["Ba", "8d", 0.2279, 0.2108, 0.6111], ["Gd", "8d", 0.0737, 0.3714, 0.8871], ["P", "8d", 0.1032, 0.4957, 0.1396], ["P", "8d", 0.131, 0.0597, 0.9517], ["S", "8d", 0.0167, 0.3871, 0.1005], ["S", "8d", 0.032, 0.1165, 0.9139], ["S", "8d", 0.0699, 0.3188, 0.6674], ["S", "8d", 0.1464, 0.0685, 0.1126], ["S", "8d", 0.1505, 0.1185, 0.3946], ["S", "8d", 0.1529, 0.4325, 0.2688], ["S", "8d", 0.1688, 0.4931, 0.5148], ["S", "8d", 0.193, 0.205, 0.8859]]}}, "notes_on_the_results": {"notes": ["VASP ran short of memory."]}, "run_times": {"this_calculation": ["The learned potential PET-OMat, first guess at the structure, which DFT may not use (100 atoms): 11 s on 4 vCPUs (AMD EPYC).", "VASP, LAK single point, 6 runs (100 atoms, 4 k-points, spin-polarised, light settings): 41 to 87 min each on 16 vCPUs (AMD EPYC), summing to 6.9 h.", "VASP, LAK single point, 2 runs (100 atoms, 12 k-points, spin-polarised): 4.0 to 4.9 h each on 32 vCPUs.", "The learned potential PET-OMat, finite-difference Hessian to precondition DFT's relaxation (100 atoms): 28 s on 4 vCPUs (AMD EPYC).", "VASP, LAK relaxation (100 atoms, 4 k-points, spin-polarised, 5 steps): 6.3 h on 32 vCPUs (AMD EPYC).", "VASP, LAK single point with band energies, out of memory, 2 runs (100 atoms, 12 k-points, spin-polarised): 5.4 to 8.5 h each on 32 vCPUs (AMD EPYC).", "VASP, check of an input that wasn't run, unfinished: 2 s on 32 vCPUs (AMD EPYC).", "Together these used 1041 vCPU-hours."]}}